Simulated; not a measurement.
{"series": "Core levels of the products of the adsorption of the hydrogen halides on Ir(111), with a quarter layer of O in fcc hollows (2×2)", "what_changes": "the halogen", "about": "These values are gathered from the members' own records, and the series may have further members that aren't given here. A pair of members is compared in the methods that have both. The methods disagree on it if two put it in opposite orders, each by more than any stated margin, and it's otherwise too close to tell if one is within that margin. Signs are counted likewise. A percentage is null where the mean size is within the margin. Agreement between methods doesn't show that they're right.", "quantities": [{"quantity": "shift of the named atom's line from the free molecule's, in eV", "methods_and_checks": ["Plane-wave PAW DFT in VASP 6.6.1, as the difference of total energies with and without a core hole, corrected on a surface for the hole's periodic images. Each functional takes the same structure, which r²SCAN+rVV10 in our DFT code relaxed, mostly from a learned potential's proposal. Each element's binding energies are tied to one measured line, so the functionals' agreement on their size shows little, and it's their changes between members that test them. The runs have a frozen core, and on our test molecules r²SCAN's 2p shifts of Al, Si, P and S were on average 6 to 7% larger than all-electron PySCF's, by up to 0.6 eV, and some metals' were off by as large a share or more. A small shift whose initial- and final-state parts nearly cancel can be off by a larger one. A member with unlike atoms of an element gives the sort that its note names. Unless the quantity names an element, that atom can be of another element from one member to the next, as the one that binds comes first. Outside metals each face has its own zero, its vacuum level, so a change of binding energy between faces includes that of their potentials, and spectra wouldn't show it as it stands. Members can differ in their site and coverage, and their own records have the known errors."], "members": [{"member": "HF", "note": "1s of F, bonded to Ir of the surface; counted from free HF's F bonded to H; its sort is unchecked against measurements", "r²SCAN": -6.18, "RPBE": -6.31, "PBEsol": -5.93}, {"member": "HCl", "note": "2p3/2 of Cl, bonded to Ir of the surface; counted from free HCl's Cl bonded to H", "r²SCAN": -4.86, "RPBE": -4.94, "PBEsol": -4.64}, {"member": "HBr", "note": "3d5/2 of Br, bonded to 2 Ir of the surface; counted from free HBr's Br bonded to H", "r²SCAN": -2.96, "RPBE": -3.06, "PBEsol": -2.79}, {"member": "HI", "note": "3d5/2 of I, bonded to 3 Ir of the surface; counted from free HI's I bonded to H; its sort is unchecked against measurements", "r²SCAN": -2.12, "RPBE": -2.29, "PBEsol": -2.03}], "agreement": {"margin": 0.1, "all methods": {"on_each_member's_sign": {"agree": 4, "disagree": 0}, "on_each_pair's_order": {"agree": 6, "disagree": 0}}, "RPBE against r²SCAN": {"on_each_member's_sign": {"agree": 4, "disagree": 0}, "on_each_pair's_order": {"agree": 6, "disagree": 0}, "mean_difference": -0.12, "mean_absolute_difference_as_percent_of_the_mean_size": 3.0, "mean_absolute_difference_in_changes_between_members_as_percent_of_their_mean_size": 2.1}, "PBEsol against r²SCAN": {"on_each_member's_sign": {"agree": 4, "disagree": 0}, "on_each_pair's_order": {"agree": 6, "disagree": 0}, "mean_difference": 0.183, "mean_absolute_difference_as_percent_of_the_mean_size": 4.5, "mean_absolute_difference_in_changes_between_members_as_percent_of_their_mean_size": 3.8}}}, {"quantity": "shift from the substrate's own line, of a surface atom that the species has changed, in eV", "methods_and_checks": ["Plane-wave PAW DFT in VASP 6.6.1, as the difference of total energies with and without a core hole, corrected on a surface for the hole's periodic images. Each functional takes the same structure, which r²SCAN+rVV10 in our DFT code relaxed, mostly from a learned potential's proposal. Each element's binding energies are tied to one measured line, so the functionals' agreement on their size shows little, and it's their changes between members that test them. The runs have a frozen core, and on our test molecules r²SCAN's 2p shifts of Al, Si, P and S were on average 6 to 7% larger than all-electron PySCF's, by up to 0.6 eV, and some metals' were off by as large a share or more. A small shift whose initial- and final-state parts nearly cancel can be off by a larger one. A member with unlike atoms of an element gives the sort that its note names. Unless the quantity names an element, that atom can be of another element from one member to the next, as the one that binds comes first. Outside metals each face has its own zero, its vacuum level, so a change of binding energy between faces includes that of their potentials, and spectra wouldn't show it as it stands. Members can differ in their site and coverage, and their own records have the known errors."], "members": [{"member": "HF", "note": "4f7/2 of surface Ir bonded to 9 Ir, and to F of the species; its sort is unchecked against measurements", "r²SCAN": -0.1, "RPBE": -0.1, "PBEsol": -0.08}, {"member": "HCl", "note": "4f7/2 of surface Ir bonded to 9 Ir, and to Cl of the species", "r²SCAN": -0.23, "RPBE": -0.22, "PBEsol": -0.2}, {"member": "HBr", "note": "4f7/2 of surface Ir bonded to 9 Ir, and to Br of the species", "r²SCAN": -0.49, "RPBE": -0.48, "PBEsol": -0.47}, {"member": "HI", "note": "4f7/2 of surface Ir bonded to 9 Ir, and to I of the species; its sort is unchecked against measurements", "r²SCAN": -0.33, "RPBE": -0.33, "PBEsol": -0.32}], "agreement": {"margin": 0.1, "all methods": {"on_each_member's_sign": {"agree": 3, "disagree": 0, "too_close_to_tell": 1}, "on_each_pair's_order": {"agree": 5, "disagree": 0, "too_close_to_tell": 1}}, "RPBE against r²SCAN": {"on_each_member's_sign": {"agree": 3, "disagree": 0, "too_close_to_tell": 1}, "on_each_pair's_order": {"agree": 5, "disagree": 0, "too_close_to_tell": 1}, "mean_difference": 0.005, "mean_absolute_difference_as_percent_of_the_mean_size": 1.7, "mean_absolute_difference_in_changes_between_members_as_percent_of_their_mean_size": 3.1}, "PBEsol against r²SCAN": {"on_each_member's_sign": {"agree": 3, "disagree": 0, "too_close_to_tell": 1}, "on_each_pair's_order": {"agree": 5, "disagree": 0, "too_close_to_tell": 1}, "mean_difference": 0.02, "mean_absolute_difference_as_percent_of_the_mean_size": 7.0, "mean_absolute_difference_in_changes_between_members_as_percent_of_their_mean_size": 4.7}}}]}